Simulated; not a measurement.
{"formula": "FeCo2Ge2", "space_group": "Pmma", "property": "surface energy and work function", "of": {"face": "(1 0 0)", "terminations": ["Co (out of FeCo), with CoGe2 at 1.24 Å beneath it as cut", "Fe (out of FeCo), with CoGe2 at 1.24 Å beneath it as cut"]}, "method": {"name": "r²SCAN on a slab", "program": "dft", "known_error": "In our r²SCAN tests on four faces of Fe and Ni, work functions were 0.25 to 1.0 eV too low, and Fe's mean surface energy matched measurement; other magnets' are untested."}, "notes": ["The slab was started in the crystal's magnetic order, and no other was tried at the face.", "The surface stress is rough: in our test on one face of a metal, it went from 0.8 to 1.9 N/m with the mesh and the thickness.", "The moments are sizes, for each element's outermost atoms, however deep those lie. Each is within a sphere whose radius is about 0.4 of its atom's shortest bond, so a change in that bond at the face changes the value by that alone.", "The cut shares one plane's atoms unevenly between the two sides, and a face that ends in a whole plane can have very different values.", "The cut breaks 19.6 Co–Ge (2.39 to 2.50 Å), 11.8 Fe–Ge (2.62 to 2.86 Å), 7.9 Co–Co (2.49 to 2.57 Å), 7.9 Fe–Co (2.52 Å) and 3.9 Fe–Fe (2.49 Å) bonds per nm², for the two new faces together.", "The slab's two sides differ, so its energy and stress are their means, and any pair of numbers is in the order of the terminations.", "The slab is bare and stoichiometric. A learned potential (PET-OMat) chose its cut and starting positions, from which r²SCAN relaxed it, with its middle held. A reconstruction may have been missed, and no other thickness was tried.", "The remaining notes are on the crystal's structure and ground state.", "r²SCAN puts the magnetic metals Cr, Fe and Co too low in energy beside many of their compounds, so one that has been made can seem unstable, most of all where that element is among its competing phases.", "r²SCAN can give a metal moments that are too large, or that the real one lacks, and can choose the wrong order."], "caution": "The crystal's structure or ground state is in some doubt; see the notes after the results.", "values": {"mean_surface_energy_J_per_m2": 1.87, "work_function_eV": [4.27, 3.97], "mean_tensile_surface_stress_averaged_over_directions_N_per_m": -0.1, "outer_atoms_move_out_from_slab_middle_A": [{"Co": -0.22}, {"Fe": -0.2}], "moment_within_spheres_of_topmost_atoms_μB": [{"Co": 1.62, "Fe": 2.82}, {"Co": 1.43, "Fe": 2.91}], "their_moment_within_spheres_in_the_crystal_μB": [{"Co": 0.15, "Fe": 2.75}, {"Co": 1.01, "Fe": 2.75}]}, "structure": {"cell": {"a": 4.974, "b": 3.788, "c": 6.719}, "sites": [["Fe", "2a", 0, 0, 0], ["Co", "2d", 0, 0.5, 0.5], ["Co", "2f", 0.25, 0.5, 0.165], ["Ge", "2e", 0.25, 0, 0.3828], ["Ge", "2f", 0.25, 0.5, 0.8044]], "relaxed_in": "r²SCAN", "starting_structure": "a calculated one from the Alexandria database", "slab": {"atoms": 30, "thickness_A": 14.9, "surface_cell": {"a": 3.79, "b": 6.72, "gamma": 90.0}}}, "ground_state": {"method": "r²SCAN", "program": "dft", "energy_above_hull_meV_per_atom": 110, "magnetic_order": "ferromagnetic", "kind_of_order_is_decided_in_this_method": false}, "notes_on_the_results": {"notes": ["Another cut of this face gives 1.85 J/m², as the mean of its two sides.", "Another cut of this face gives 1.85 J/m².", "The remaining notes are on the crystal's structure and ground state.", "The magnetic order is undecided, since the lowest states are too close to rank with confidence."]}, "run_times": {"this_property": ["The learned potential PET-OMat, first guess at the structure, which DFT may not use (10 atoms): 8 s on 4 vCPUs (Intel Xeon).", "The learned potential PET-OMat, screening and relaxations of candidate slabs, 3 runs (at most 96 atoms): from 61 s (1 face) to 2.9 min (14 faces) on 16 vCPUs (AMD EPYC), summing to 4.9 min.", "r²SCAN relaxation in a fixed cell, 6 runs (spin-polarised, cell with vacuum): from 65 s (20 atoms, 80 k-points, 5 steps) to 10 min (60 atoms, 30 k-points, 8 steps) on 16 vCPUs (AMD EPYC), summing to 29 min.", "r²SCAN single point, 11 runs (spin-polarised): from 37 s (10 atoms, 1,650 k-points) to 14 min (60 atoms, 60 k-points, cell with vacuum) on 16 vCPUs (AMD EPYC), summing to 35 min.", "Together these used 18 vCPU-hours.", "These runs were for 6 cuts of its faces together."]}}